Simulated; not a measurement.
{"formula": "La8Sn5Te", "space_group": "I-4", "property": "orbital make-up of the electronic states", "method": {"name": "r²SCAN, with Löwdin's projections of the states", "program": "our DFT code", "known_error": "In our tests on 61 crystals, our DFT code and VASP agreed within 0.05 eV on a centre and 1 point on a share nine times in ten, but another choice of orbitals often changes a share by 10 to 60% of itself, and typically moves a centre by 0.1 eV, or by 0.3 for an early metal's d and 0.7 for a metal's p."}, "notes": ["Our DFT code projects the states on free atoms' orbitals, made orthogonal by Löwdin's method, and our own script averages over energy, so counts and shares are approximate.", "A shell's centre is the mean energy of the middle 80% of its filled states, over all its element's atoms, and its marks are the means around their 10% and 90% points. Its count includes its share of the bonds, so a formally empty shell has one too.", "Energies are from the Fermi level, and states are counted down to −12 eV, or −17 for La 5d, Sn 5s, Sn 5p, Te 5s and Te 5p. A shell may have gaps between its marks, so its centre is a mean and needn't be a level. Weight in a distant band can pull a mark far out, and the centre too.", "Densities of states are of both spins, and are converged to about 5%, except beside narrow peaks and in dips. Those at the Fermi level are averaged over about 0.1 eV, so beside a steep edge they take in its tail.", "The rest of the states lies in shells that aren't named, such as most elements' outer s, or in no orbital, as between the atoms. Most metals' empty p shells aren't projected on, so their neighbours' counts and shares take in part of that weight.", "The d shell of La is wide enough to take in part of the neighbours' states, so its weight in the filled states and at the Fermi level can be too high.", "The f shell of La is empty in the free atom, so its count is mixed in from other states, and its weight in the filled states and at the Fermi level depends much on the projection.", "These states are calculated without spin–orbit coupling, which would split Sn 5p and Te 5p."], "caution": "The crystal's structure or ground state is in some doubt; see the notes after the results.", "values": {"filled_shells": {"La 5d": {"electrons_per_atom": 2.1, "centre_eV": -1.91, "lower_mark_eV": null, "upper_mark_eV": -0.4}, "La 4f": {"electrons_per_atom": 0.1, "centre_eV": -1.32, "lower_mark_eV": -3.9, "upper_mark_eV": -0.4}, "Sn 5s": {"electrons_per_atom": 1.4, "centre_eV": -6.97, "lower_mark_eV": -7.3, "upper_mark_eV": -6.3}, "Sn 5p": {"electrons_per_atom": 3.0, "centre_eV": -1.6, "lower_mark_eV": -2.5, "upper_mark_eV": -0.8}, "Te 5s": {"electrons_per_atom": 1.6, "centre_eV": -12.1, "lower_mark_eV": -12.1, "upper_mark_eV": -12.0}, "Te 5p": {"electrons_per_atom": 4.4, "centre_eV": -3.97, "lower_mark_eV": -4.1, "upper_mark_eV": -2.8}}, "states_at_the_fermi_level_per_eV_per_atom": 0.7, "mean_states_per_eV_per_atom_in_ranges_from_the_fermi_level": {"−1.5 to 0 eV": 0.75, "−0.3 to 0 eV": 0.47, "0 to 0.3 eV": 1.1, "0 to 1.5 eV": 1.38}, "shares_at_the_fermi_level_percent": {"La 5d": 82, "La 4f": 6, "Sn 5p": 6, "Te 5p": 1, "the rest": 5}, "states_at_the_fermi_level_per_eV_per_atom_of_its_element": {"La 5d": 1.0, "La 4f": 0.074, "Sn 5s": 0.008, "Sn 5p": 0.12, "Te 5s": 0.008, "Te 5p": 0.049}}, "structure": {"cell": {"a": 9.813, "c": 9.817}, "sites": [["La", "8g", 0.0709, 0.3178, 0.9407], ["La", "8g", 0.0724, 0.1773, 0.3048], ["Sn", "2a", 0, 0, 0], ["Sn", "8g", 0.1264, 0.2491, 0.6233], ["Te", "2c", 0, 0.5, 0.25]], "relaxed_in": "r²SCAN", "starting_structure": "a calculated one from the Alexandria database"}, "ground_state": {"method": "r²SCAN", "program": "our DFT code", "energy_above_hull_meV_per_atom": 16, "magnetic_order": "ferromagnetic", "kind_of_order_is_decided_in_this_method": false}, "notes_on_the_results": {"notes": ["Part of La 5d lies far down, among the s bands, which pull its lower mark down to −5.9 eV, so that isn't given as a value.", "Within 1.5 eV of the Fermi level the density of states, per eV and atom and averaged over about 0.1 eV, is highest (4.23) at the upper end of that range. Within 1.5 eV of the Fermi level it is lowest (0.054) at −0.40 eV.", "The remaining notes are on the crystal's structure and ground state.", "The magnetic order is undecided, since the lowest states are too close to rank with confidence. DFT often gives a metal weak moments that the real one lacks, so this one's may not be real."]}, "run_times": {"this_property": ["Our DFT code, r²SCAN single point with density of states (14 atoms, 5×5×5 k-mesh, 10×10×10 k-mesh for the density of states, spin-polarised): 4.5 min on 16 vCPUs (AMD EPYC)."]}}